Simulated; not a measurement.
{"formula": "Ag5V12O32", "space_group": "Cm", "property": "relaxed structure and formation energy", "method": {"name": "r²SCAN+U (U = 1 eV on V)", "program": "dft", "known_error": "On oxides and halides with a U in our tests, it missed measured formation enthalpies by 0.03 eV per atom and volumes by 1% on average. Its competing phases and elements may have used any of our builds. Put on one zero, their energies agreed within 0.13 meV per atom in nine of ten, but about one magnetic run in fifty ended in another state."}, "notes": ["The hull is built from a list of measured and predicted phases of these elements, in the same method. Most of those were relaxed by a learned potential and then loosely by DFT, which in a few left the potential's cell as it was.", "The energies of the metals with a U, and of O₂, F₂ and Cl₂, each have a shift that is fitted to measured formation enthalpies.", "The states at the Fermi level are averaged over about 0.1 eV.", "A label such as Ag1 counts that element's sites, in the structure's order.", "The formation energy is relative to fcc Ag, V's fitted energy and O₂'s fitted energy.", "Our list of phases has no other structure of this formula, so none was compared.", "The relaxed crystal is itself among the listed phases, one from the Materials Project.", "r²SCAN+U can choose the wrong magnetic order, or give one to a crystal that really has none."], "caution": "Some of these results are doubtful; see the notes after them.", "structure": {"cell": {"a": 14.934, "b": 7.168, "c": 12.103, "beta": 107.42}, "sites": [["Ag", "2a", 0, 0, 0], ["Ag", "2a", 0.1428, 0, 0.3435], ["Ag", "2a", 0.5025, 0, 0.0018], ["Ag", "4b", 0.3197, 0.2518, 0.6421], ["V", "2a", 0.249, 0, 0.8602], ["V", "2a", 0.2798, 0, 0.1269], ["V", "2a", 0.3622, 0, 0.4049], ["V", "2a", 0.7496, 0, 0.8622], ["V", "2a", 0.7786, 0, 0.131], ["V", "2a", 0.8573, 0, 0.4027], ["V", "4b", 0.0407, 0.2494, 0.5146], ["V", "4b", 0.0715, 0.2502, 0.7821], ["V", "4b", 0.4602, 0.2493, 0.2378], ["O", "2a", 0.0028, 0, 0.4942], ["O", "2a", 0.1103, 0, 0.7825], ["O", "2a", 0.1715, 0, 0.0525], ["O", "2a", 0.2648, 0, 0.2789], ["O", "2a", 0.3079, 0, 0.7665], ["O", "2a", 0.3153, 0, 0.5108], ["O", "2a", 0.331, 0, 0.9946], ["O", "2a", 0.4296, 0, 0.2489], ["O", "2a", 0.5026, 0, 0.4925], ["O", "2a", 0.6105, 0, 0.7834], ["O", "2a", 0.6717, 0, 0.0511], ["O", "2a", 0.7623, 0, 0.279], ["O", "2a", 0.8086, 0, 0.7685], ["O", "2a", 0.8134, 0, 0.5105], ["O", "2a", 0.8312, 0, 0.9957], ["O", "2a", 0.9294, 0, 0.2479], ["O", "4b", 0.0057, 0.2501, 0.1316], ["O", "4b", 0.0125, 0.2498, 0.8756], ["O", "4b", 0.0579, 0.248, 0.3635], ["O", "4b", 0.1488, 0.2479, 0.5904], ["O", "4b", 0.2101, 0.2496, 0.86], ["O", "4b", 0.3183, 0.2501, 0.1493], ["O", "4b", 0.3917, 0.2503, 0.3951], ["O", "4b", 0.4896, 0.249, 0.6478]], "relaxed_in": "r²SCAN+U (U = 1 eV on V)", "before_relaxation": {"source": "a calculated one from the Materials Project", "space_group": "Cm", "cell": {"a": 15.15, "b": 7.3, "c": 12.442, "beta": 107.76}, "sites": [["Ag", "2a", 0, 0, 0], ["Ag", "2a", 0.1445, 0, 0.3416], ["Ag", "2a", 0.5007, 0, 0.0006], ["Ag", "4b", 0.3234, 0.2511, 0.641], ["V", "2a", 0.2504, 0, 0.8611], ["V", "2a", 0.2817, 0, 0.1282], ["V", "2a", 0.3659, 0, 0.4015], ["V", "2a", 0.7509, 0, 0.862], ["V", "2a", 0.7806, 0, 0.1313], ["V", "2a", 0.8619, 0, 0.3994], ["V", "4b", 0.0429, 0.2494, 0.5153], ["V", "4b", 0.0737, 0.2502, 0.7807], ["V", "4b", 0.4631, 0.2493, 0.2409], ["O", "2a", 0.003, 0, 0.4911], ["O", "2a", 0.1129, 0, 0.7823], ["O", "2a", 0.1724, 0, 0.0533], ["O", "2a", 0.2651, 0, 0.2746], ["O", "2a", 0.3115, 0, 0.7706], ["O", "2a", 0.3163, 0, 0.5043], ["O", "2a", 0.3315, 0, 0.9971], ["O", "2a", 0.429, 0, 0.2493], ["O", "2a", 0.5022, 0, 0.49], ["O", "2a", 0.6129, 0, 0.7826], ["O", "2a", 0.6722, 0, 0.0528], ["O", "2a", 0.7642, 0, 0.2745], ["O", "2a", 0.8116, 0, 0.7708], ["O", "2a", 0.8161, 0, 0.5045], ["O", "2a", 0.8315, 0, 0.9971], ["O", "2a", 0.9294, 0, 0.2486], ["O", "4b", 0.0083, 0.2501, 0.1349], ["O", "4b", 0.0131, 0.25, 0.8719], ["O", "4b", 0.0613, 0.248, 0.3633], ["O", "4b", 0.1534, 0.2493, 0.5893], ["O", "4b", 0.212, 0.2497, 0.8595], ["O", "4b", 0.3198, 0.2498, 0.1482], ["O", "4b", 0.3943, 0.2501, 0.3916], ["O", "4b", 0.4919, 0.2497, 0.6467]]}}, "values": {"formation_energy_eV_per_atom": -2.033, "energy_above_hull_meV_per_atom": 1, "band_gap_eV": 0.0, "states_at_fermi_level_per_eV_per_atom": 0.06, "unenhanced_sommerfeld_coefficient_mJ_per_K2_per_mol_of_atoms": 0.14, "density_g_per_cm3": 4.47, "volume_Å3_per_atom": 12.61, "magnetic_order": "ferromagnetic", "kind_of_order_is_decided_in_this_method": false, "net_moment_μB_per_formula_unit": 1.0, "dimensions_of_bonding": 3, "is_polar": true, "nearest_neighbours_Å": {"V–O": 1.6, "Ag–O": 2.19}, "neighbours": {"Ag1, Ag3 and Ag4": "6 O at 2.37 to 2.54 Å [AgO₆ octahedron, angles 81 to 105°]", "Ag2": "4 O (1 at 2.19, 2 at 2.24 and 1 at 2.76 Å) [AgO₄, with angles of 64, 105, 111 and 127°; 1 more O at 3.05 Å]", "V1, V4 and V8": "5 O at 1.63 to 2.01 Å [distorted VO₅ square pyramid]", "V2, V5 and V7": "6 O (1 at 1.60, 4 at 1.87 to 2.02 and 1 at 2.26 to 2.28 Å) [VO₆ octahedron, uneven bonds, angles 73 to 107°]", "V3 and V9": "6 O (5 at 1.62 to 2.07 and 1 at 2.39 to 2.42 Å) [VO₆ octahedron, uneven bonds, angles 76 to 104°]", "V6": "6 O (4 at 1.63 to 1.87, 1 at 2.12 and 1 at 2.42 Å) [VO₆ octahedron, uneven bonds, angles 77 to 106°]", "O1": "3 V (2 at 1.87 and 1 at 2.12 Å, the nearest two 146° apart)", "O2, O9, O10, O21 and O22": "3 V at 1.88 to 2.07 Å", "O3, O11 and O20": "1 V at 1.60 Å and 1 Ag at 2.42 to 2.45 Å (V–O–Ag 158 to 162°)", "O4 and O19": "2 V at 1.76 to 1.92 Å (121 to 122° apart) and 1 Ag at 2.19 to 2.24 Å", "O5, O13, O14, O17 and O18": "1 V at 1.62 to 1.63 Å and 2 Ag at 2.37 to 2.39 Å", "O6": "1 V at 1.63 Å and 3 Ag (2 at 2.39 and 1 at 2.76 Å)", "O7, O15 and O24": "2 V (1 at 1.71 to 1.72 and 1 at 1.97 to 2.02 Å) (115 to 116° apart) and 1 Ag at 2.51 to 2.54 Å", "O8, O16 and O23": "4 V (2 at 1.86 to 1.87 and 2 at 2.26 to 2.42 Å, the nearest two 148° apart)", "O12": "2 V at 1.73 and 1.88 Å (121° apart)"}, "shortest_distances_of_other_pairs_Å": {"V–V": 3.1, "Ag–V": 3.13, "Ag–Ag": 3.56}, "lowest_mixture_of_other_formulas": [{"formula": "AgV3O8", "space_group": "P2_1/m", "share_of_atoms": 0.98, "formation_energy_eV_per_atom": -2.076, "structure_is_from": "the Materials Project"}, {"formula": "Ag", "share_of_atoms": 0.02}], "energy_above_that_mixture_meV_per_atom": 1}, "notes_on_the_results": {"notes": ["DFT reaches this structure both by itself and after a learned potential has taken the relaxation's first steps. No distortion of lower symmetry was looked for, except any that an order of spins or orbitals brings, so the crystal may be unstable against one.", "Through their 6 O, Ag1 and Ag3 each share edges with 2 Ag, and corners with 7 V. Through its 4 O, Ag2 shares an edge with 1 V, and corners with 2 Ag (Ag–O–Ag 109°) and 5 V. Through its 6 O, Ag4 shares edges with 2 Ag, and corners with 1 Ag (Ag–O–Ag 109°) and 7 V. Through its 5 to 6 O, each V shares edges with 0 to 1 Ag and 2 to 5 V, and corners with 2 to 3 Ag and 2 to 3 V (V–O–V 115 to 148°).", "The magnetic order is undecided, since the lowest states are too close to rank with confidence.", "Occupations of the d shells' natural orbitals, out of 1 for each spin, with U = 1 eV on V: V1, majority 0.37, 0.35, 0.32, 0.31, 0.27 and minority 0.37, 0.35, 0.31 × 2, 0.24; V2, majority 0.43, 0.39, 0.32, 0.31, 0.30 and minority 0.37, 0.32, 0.30, 0.28, 0.18; V3, majority 0.38, 0.35, 0.33, 0.30, 0.29 and minority 0.37, 0.34, 0.31, 0.29, 0.24; V4, majority 0.37, 0.35, 0.32, 0.31, 0.27 and minority 0.37, 0.35, 0.31 × 2, 0.25. Other sites are left out.", "The electrons with a U may settle in several states, and this is the lowest that a search found in this cell.", "Its Fermi level lies about 0.3 eV above a gap of about 0.8 eV, with 1 electron between them for every 49 atoms.", "The crystal comes out as a metal with its U, which suits insulators: a U favours moments, and an order of charges or orbitals that would open a gap can be missed."]}, "run_times": {"relaxation_and_ground_state": ["The learned potential PET-OMat, first guess at the structure, which DFT may not use (49 atoms): 19 s on 4 vCPUs (AMD EPYC).", "r²SCAN+U single point, 9 runs (49 atoms): from 66 s (15 k-points, spin-polarised) to 9.5 min (30 k-points, spin-polarised, light settings) on 4 vCPUs, summing to 28 min.", "r²SCAN+U single point, 19 runs (spin-polarised): from 38 s (49 atoms, 30 k-points, light settings) to 8.6 min (98 atoms, 80 k-points) on 16 vCPUs (AMD EPYC), summing to 49 min.", "r²SCAN+U search for the lowest filling of the orbitals, 3 runs (49 atoms, 4 k-points, spin-polarised, light settings): 59 s to 3.0 min each on 4 vCPUs (Intel Xeon), summing to 5.5 min.", "r²SCAN+U relaxation, 3 runs (49 atoms, spin-polarised): from 2.2 min (72 k-points, 2 steps) to 5.1 min (72 k-points, 9 steps) on 16 vCPUs (AMD EPYC), summing to 9.6 min.", "r²SCAN+U relaxation (49 atoms, 30 k-points, spin-polarised, 7 steps): 8 s on one H100 GPU.", "r²SCAN+U single point (98 atoms, 16 k-points, spin-polarised, light settings): 2.8 min on 16 vCPUs (AMD EPYC).", "r²SCAN+U single point with band energies, 2 runs (49 atoms, 160 k-points, spin-polarised): 5.7 min (bands at 78 k-points) and 6.3 min (bands at 148 k-points) on 16 vCPUs (AMD EPYC).", "Together these used 22 vCPU-hours and 8 s of an H100."]}}